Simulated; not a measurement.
{"formula": "In2Zr3Te6", "space_group": "C2/m", "property": "optical response and colour of a metal", "method": {"name": "r²SCAN+rVV10", "program": "dft", "known_error": "In our tests on 21 metals, its reflectance near 633 nm missed the measured one by 4 percentage points in the median, but by 19 to 28 in copper, TiN and AuAl₂, and in an earlier test by 38 in VN."}, "notes": ["The spectrum is that of independent particles, without local fields or spin–orbit coupling. The free electrons' damping isn't calculated, but taken as 0.1 eV. The transitions between bands are smeared by 0.1 eV, and their lifetimes, which would smooth peaks and dips, are left out.", "A reflectance is a flat surface's at normal incidence, and the colour is that of its mirror reflection in daylight. They and ε are means over polarisations. The film is free-standing and has that mean ε, and the sunlight is AM1.5G. The sphere is far smaller than the wavelength, and a value for a range is a mean over photon energy. The dip is the lowest clear local minimum from 390 to 750 nm, and its place is only rough.", "The lowest plasmon is taken as the first energy at which ε₁ rises through zero with an ε₂ under 2, or under 5 if that zero is sharp. The strongest peak of energy loss can lie far higher."], "values": {"unscreened_plasma_energy_of_free_electrons_eV": 2.63, "least_unscreened_plasma_energy_over_polarisations_eV": 1.07, "polarisation_of_plasmon_and_onset": "in the direction in which the crystal conducts best", "lowest_plasmon_eV": 0.79, "interband_onset_eV": null, "width_of_clear_window_above_plasmon_eV": 0.0, "reflectance_percent": {"450 nm": 35, "550 nm": 35, "633 nm": 39, "650 nm": 40}, "permittivity_at_633_nm": {"ε1": 5.8, "ε2": 10}, "dip_in_reflectance": {"wavelength_nm": 480, "reflectance_percent": 34}, "interband_ε2": {"0.5 eV": 6.6, "0.75 eV": 5.3, "1 eV": 7.8, "1.25 eV": 13, "1.5 eV": 13, "2 eV": 9.9, "3 eV": 10, "5 eV": 11}, "colour_CIELAB": {"L*": 66, "a*": 3, "b*": 1, "C*": 3}, "sunlight_absorbed_by_an_opaque_piece_percent": 60, "daylight_through_a_10_nm_film_percent": 41, "width_of_hyperbolic_range_eV": 0.3, "absorption_of_a_small_sphere_in_water_um2_per_um3": {"400 to 700 nm": 13, "700 to 1350 nm": 5.2}, "mean_interband_ε2_from_800_to_2500_nm": 9.1}, "structure": {"cell": {"a": 6.933, "b": 12.025, "c": 8.436, "beta": 106}, "sites": [["In", "4g", 0, 0.1657, 0], ["Zr", "2c", 0, 0, 0.5], ["Zr", "4h", 0, 0.331, 0.5], ["Te", "4i", 0.2619, 0, 0.2793], ["Te", "8j", 0.2421, 0.1655, 0.7216]], "relaxed_in": "r²SCAN+rVV10", "starting_structure": "a calculated one from the Alexandria database"}, "ground_state": {"method": "r²SCAN+rVV10", "program": "dft", "energy_above_hull_meV_per_atom": 54, "magnetic_order": "none"}, "notes_on_the_results": {"notes": ["The free electrons' plasma energy is 2.63 eV (3.1 along b, 3.1 along a and 1.1 perpendicular to the ab plane). The plasmon is given for light polarised in the direction in which the crystal conducts best. With the transitions between bands, the lowest plasmon lies at 0.79 eV, where that polarisation's ε₁ rises through zero and ε₂, with the free electrons' part, is 4.4. With such a loss a zero counts only if its width is under a fifth of its energy, and this one's width is 0.13 eV, which depends on the assumed damping.", "Up to 8 eV, the mean ε₂ of the transitions between bands has local peaks of 13 at 1.4 eV and 14 at 4.5 eV. For light polarised in the direction in which the crystal conducts best, the ε₂ of the transitions between bands is already over 1 at 0.3 eV, the lowest energy that is looked at, so no onset is given. It is over 1 at the plasmon, so no clear window, in which it would stay under 1, opens there.", "At 633 nm, depending on the polarisation, the reflectance runs from 37 to 41%, a contrast of 5 points by the unrounded values.", "Between 0.5 and 5 eV, a small sphere of it in water absorbs with its most prominent peak at 0.74 eV, where its cross-section for each volume is 12 μm² per μm³ and ε is −3.3 + 4.6i for the polarisation that absorbs most. By 5 eV that cross-section has risen further, to 50. The sphere's plasmon needs ε₁ near −3.5 and a small ε₂.", "From 0.42 eV to 0.72 eV the crystal is hyperbolic: ε₁ is negative for one polarisation and positive for another, and in both larger in size than ε₂. The loss matters least at 0.55 eV, where ε is −23 + 10i along a and 16 + 7.3i perpendicular to the ab plane. Its lower end is set by the positive ε₁, and just beyond it ε is 8.3 + 8.4i perpendicular to the ab plane. Its upper end is set by the negative ε₁, and just beyond it ε is −4.1 + 4.7i along b."]}, "run_times": {"this_property": ["r²SCAN+rVV10 single point with independent-particle optics (11 atoms, 180 k-points, 187 bands, k·p interpolation between the k-points): 36 s on 16 vCPUs (AMD EPYC)."]}}